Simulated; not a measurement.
{"formula": "Ba3Pt2Ag2Zn4", "space_group": "P-3m1", "property": "electric field gradients and quadrupole couplings", "method": {"name": "r²SCAN", "program": "dft", "known_error": "These runs use's own PAW data, which differ from the ground state's."}, "notes": ["The gradients are for atoms at rest. Vzz is the tensor's principal value of largest size. A coupling is the size of eQVzz/h, for the isotope's tabulated quadrupole moment Q (Stone, IAEA, INDC(NDS)-0833, 2021). A site's number counts its element's sites in the structure's order.", "Spin–orbit coupling is left out, which can move the gradients at and beside Pt. In our tests it moved some heavy elements' by next to nothing, and Bi's in Bi₂Se₃ by over half.", "We haven't compared a gradient at Pt with measurement, so the known error doesn't cover it."], "values": {"sites": {"Ba1": {"Vzz_1e21_V_per_m2": -6.7, "asymmetry": 0.0, "isotope": "137Ba", "quadrupole_coupling_size_MHz": 38.3, "highest_NQR_line_MHz": 19.1}, "Ba2": {"Vzz_1e21_V_per_m2": -6.99, "asymmetry": 0.0, "isotope": "137Ba", "quadrupole_coupling_size_MHz": 39.9, "highest_NQR_line_MHz": 19.9}, "Pt": {"Vzz_1e21_V_per_m2": 18.5, "asymmetry": 0.0, "Vzz_axis": "along c"}, "Ag": {"Vzz_1e21_V_per_m2": 5.12, "asymmetry": 0.0}, "Zn1": {"Vzz_1e21_V_per_m2": 3.26, "asymmetry": 0.0, "isotope": "67Zn", "quadrupole_coupling_size_MHz": 9.61, "highest_NQR_line_MHz": 2.88}, "Zn2": {"Vzz_1e21_V_per_m2": 8.91, "asymmetry": 0.0, "isotope": "67Zn", "quadrupole_coupling_size_MHz": 26.3, "highest_NQR_line_MHz": 7.89}}}, "structure": {"cell": {"a": 4.487, "c": 16.477}, "sites": [["Ba", "1a", 0, 0, 0], ["Ba", "2c", 0, 0, 0.2731], ["Pt", "2d", "1/3", "2/3", 0.137], ["Ag", "2d", "1/3", "2/3", 0.5847], ["Zn", "2d", "1/3", "2/3", 0.4259], ["Zn", "2d", "1/3", "2/3", 0.8627]], "relaxed_in": "r²SCAN", "starting_structure": "a calculated one from the Alexandria database"}, "ground_state": {"method": "r²SCAN", "program": "dft", "energy_above_hull_meV_per_atom": 107, "magnetic_order": "none"}, "notes_on_the_results": {"notes": ["By Löwdin's projections in the DFT code, Pt's d orbitals hold 9.32 electrons, and dxy + dx²−y² − (dxz + dyz)/2 − dz² is −0.02, with z along the axis of Vzz. These counts move charge from anions to cations, so they compare only between sites with like neighbours, and to about 0.03 electron. A positive imbalance makes Vzz more positive, but uneven p orbitals, which aren't counted, often outweigh it.", "The gradient at Pt is what is left of large parts that cancel.", "At Ba1, Ba2, Ag, Zn1 and Zn2, a coarser mesh of k-points may change the gradient by up to a quarter, or by 0.04 × 10²¹ V/m² where it is small."]}, "run_times": {"this_property": ["r²SCAN single point with electric field gradients (11 atoms, 784 k-points): 73 s on 4 vCPUs (Intel Xeon).", "r²SCAN single point with electric field gradients on a coarser k-mesh as a check (11 atoms, 363 k-points): 32 s on 4 vCPUs (Intel Xeon).", "r²SCAN single point (11 atoms, 363 k-points): 57 s on 4 vCPUs (Intel Xeon).", "Together these used 11 vCPU-minutes."]}}